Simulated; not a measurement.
{"step": "BHOC(CH3)(CHC(CH3)(O))* → BOC(CH3)(CHC(CH3)(O))* + H*", "face": "Ir(111)", "about": "Part of a network of reactions for the thermal atomic layer deposition of Ir on itself. The slab was cut from the crystal at rev-vdW-DF2's lattice (a = 3.859 Å), and is 11.1 Å thick, with its lowest 67% of atoms held. In rev-vdW-DF2's tests of this slab with Cl, CO and an adatom, a finer k-mesh than the energies' moved an energy of adsorption by up to 0.02 eV (1.0%), a wider cell (where the site was the same) by 0.05 eV (2.3%), and more held layers by 0.06 eV (2.9%), where the percentages are of those energies' mean size.", "method": "Plane-wave PAW DFT in our DFT code. rev-vdW-DF2 made the structures and vibrations, from starts that learned potentials proposed, and r²SCAN+rVV10, optB88-vdW and RPBE are single points on those structures. optB88-vdW is close kin to rev-vdW-DF2, so their agreement shows little, and RPBE has no dispersion, so it binds large fragments too weakly. A star marks what is adsorbed. Each fragment is alone in its cell on a clean face, where a film that grows is crowded and rough. Energies are electronic, with no zero-point energy unless they say so. The slab is Ir96, with its lowest 64 atoms held, in a cell of 1.03 nm² by 30 Å, with a dipole correction. Its k-mesh is 2×2 shifted for structures and 3×3 shifted for energies, which are extrapolated from a Gaussian smearing of 0.2 eV. Each energy had a search for lower electronic states. rev-vdW-DF2's also tested for a magnet, and the other methods have spin only where it found one. Wavenumbers are with the slab held still, so by the reduced mass the stretch of a bond to one of its atoms is too low, by up to about half where that atom is much the lighter. Reactants and products are each at their lowest found, and apart, from runs that aren't among those timed here. Atoms count as bonded within 1.22 times the sum of their covalent radii plus 0.1 Å, and hollows of different stacking aren't told apart.", "search": "The learned potential PET-MAD began 18 scans and 40 guesses with the bonds half made, and refined the lowest, which it also tried at 24 other places. Another learned potential climbed from 32 copies of the lowest tops. DFT tried 2 of the lowest paths, and a lower one may exist. Moves between sites and conformers are taken to be faster than the step. One calculator jumped between all these structures, which is the likely cause of any warning on its trajectory's energy.", "known_errors": ["Against 15 barriers of small molecules on Ru, Rh, Ir and NiAl, derived from measurements (three are those of functionals that match molecular beams, one of them RPBE), the mean absolute error was 0.41 eV (46% of the mean size) in rev-vdW-DF2, 0.50 (55%) in r²SCAN+rVV10, 0.35 (39%) in optB88-vdW and 0.16 (18%) in RPBE. On average rev-vdW-DF2 put the 7 from the gas 0.56 eV (77%) too low, the 5 splittings on the surface 0.29 eV (31%) too low and the 3 recombinations 0.28 eV (22%) too high. In rev-vdW-DF2, 29 differences between them of over 0.2 eV (0.87 on average) were 58% off, and 86% had the right sign. So rev-vdW-DF2 missed our pass mark (0.2 eV and 25%, with differences under 50% off and 85% right in sign). RPBE met it. Trends between faces are barely tested. No measured case had a halogen, a precursor or a large ligand, or was on Mo or a silicide.", "A random 162 steps were searched again on PET-MAD alone, about three times as hard and from another seed. In rev-vdW-DF2 its top was over 0.1 eV lower (about 14% of a typical barrier) in 24, and that much higher in 11. Only 10 of the lower ones were converged saddles that lead to the products, and those were at most 0.5 eV lower.", "As a test of the program alone, VASP made r²SCAN+rVV10 single points on the same structures for 1099 steps of smaller fragments without spin. Its barriers differed from our DFT code's by a mean 0.004 eV (0.6% of their mean size), and by at most 0.03."], "outcome": "On the lowest proposed path DFT found no saddle, and its start relaxed straight to the products. The top is no stationary point: DFT relaxed it with its reacting coordinates held where PET-MAD's path was highest, and with springs on any other bond within the adsorbate that was about to part.", "top_above_the_reactants_eV": {"r²SCAN+rVV10": 0.05, "optB88-vdW": 0.34, "RPBE": 0.37}, "reaction_energy_eV": {"rev-vdW-DF2": -0.67, "r²SCAN+rVV10": -0.81, "optB88-vdW": -0.52, "RPBE": -0.69, "range": "0.29 eV, 43% of their mean size (0.29 eV without RPBE)", "signs": "agree"}, "rates": {"about": "By transition-state theory, at kT/h over the highest in free energy of the top and the two sides, with no tunnelling, diffusion or count of equivalent paths. Where two fragments meet, a constant is per site, and is to be multiplied by both coverages. The adsorbate's atoms vibrate harmonically on a rigid slab, with imaginary modes and those under 50 cm⁻¹ raised to that, which understates the entropy of what is loosely bound.", "°C": [200, 300, 400], "forward": {"rev-vdW-DF2_zero_point_change_to_the_top_eV": -0.15, "rev-vdW-DF2_prefactor_over_the_top_at_300_°C_per_s": "7.0e+11", "log10_rate_constant_per_s": {"rev-vdW-DF2": [11.9, 12.0, 12.0], "r²SCAN+rVV10": [12.8, 12.7, 12.6], "optB88-vdW": [9.7, 10.1, 10.4], "RPBE": [9.4, 9.9, 10.2], "range": [3.4, 2.8, 2.4], "range_without_RPBE": [3.1, 2.6, 2.2]}}, "backward": {"rev-vdW-DF2_zero_point_change_to_the_top_eV": -0.07, "rev-vdW-DF2_prefactor_over_the_top_at_300_°C_per_s": "8.2e+11", "log10_rate_constant_per_s": {"rev-vdW-DF2": [4.1, 5.5, 6.5], "r²SCAN+rVV10": [3.5, 5.0, 6.1], "optB88-vdW": [3.5, 5.0, 6.0], "RPBE": [1.4, 3.3, 4.6], "range": [2.7, 2.2, 1.9], "range_without_RPBE": [0.6, 0.5, 0.5]}}}, "in_rev-vdW-DF2": {"apart": {"BHOC(CH3)(CHC(CH3)(O))*": "B to 1 Ir; C to 1 Ir (×2); O to 1 Ir", "BOC(CH3)(CHC(CH3)(O))*": "B to 3 Ir; C to 1 Ir (×2); O to 1 Ir", "H*": "H to 1 Ir"}, "along_the_path": {"top": {"eV_against_the_top_on_the_structures_mesh": 0.0, "parting_B1–H2_Å": 1.59, "bonded": "B to 3 Ir; H to 1 Ir; O to 1 Ir (×2); C to 1 Ir (×3)"}, "after": {"eV_against_the_top_on_the_structures_mesh": -0.12, "parting_B1–H2_Å": 2.38, "bonded": "B to 3 Ir; H to 1 Ir; O to 1 Ir (×2); C to 1 Ir (×3)"}}, "at_the_top": {"bonds_to_the_slab_Å": {"B1–Ir(s)": [2.04, 2.15, 2.23], "H2–Ir(s)": [1.69], "O3–Ir(s)": [2.31], "C4–Ir(s)": [2.11], "C9–Ir(s)": [2.15], "C11–Ir(s)": [2.19], "O16–Ir(s)": [2.02]}, "own_bonds_Å": {"B1–O3": 1.42, "O3–C4": 1.56, "C4–C5": 1.51, "C4–C9": 1.53, "C9–C11": 1.54, "C11–C12": 1.52, "C11–O16": 1.39}, "bader_charge_e": -0.4, "bader_charges_e": {"B1": 1.06, "O3": -1.17, "C4": 0.19, "C5": 0.04, "C9": -0.09, "C11": 0.45, "C12": 0.03, "O16": -0.91}, "work_function_eV": {"clean": 5.75, "with_it": 5.01}, "d_band_centre_of_the_bonded_atoms_when_clean_eV": -2.13, "largest_move_of_a_slab_atom_Å": 0.2, "wavenumbers_cm-1": "101i 125 142 163 192 201 229 242 308 316 348 361 379 436 452 486 524 526 537 595 613 629 766 855 885 907 955 987 1036 1051 1076 1097 1128 1192 1333 1348 1402 1411 1420 1441 1785 2908 2917 2920 3000 3006 3046 3062", "structure_Å": "B1 0.00 0.00 1.40; H2 -0.05 1.52 1.84; O3 -0.88 -0.84 2.14; C4 -0.64 -2.38 2.03; C5 0.34 -2.67 3.15; H6 -0.13 -2.51 4.13; H7 1.21 -1.99 3.06; H8 0.72 -3.69 3.09; C9 -2.02 -3.04 2.01; H10 -2.74 -2.55 2.69; C11 -2.14 -4.57 2.06; C12 -1.45 -5.37 3.16; H13 -1.77 -6.41 3.10; H14 -1.75 -4.96 4.15; H15 -0.36 -5.34 3.09; O16 -3.48 -4.95 2.02; Ir(s) 1.44 -0.50 0.04; Ir(s) -0.05 1.87 0.19; Ir(s) -1.53 -0.45 -0.04; Ir(s) -0.01 -2.79 0.07; Ir(s) -2.77 -2.77 0.02; Ir(s) -1.38 -5.17 0.09; Ir(s) -4.11 -5.17 0.12"}}, "run_times": ["a search for a fragment's poses with the learned potential PET-MAD (112 atoms): 1,118 s on 16 vCPUs (AMD EPYC).", "a search for a step's saddles with the learned potential PET-MAD (112 atoms): 1,505 s on 16 vCPUs (AMD EPYC).", "rev-vdW-DF2 search for a saddle and its ends in our DFT code, with the learned potential PET-MAD choosing the steps, 2 runs (112 atoms): 993 to 1,160 s each on 16 vCPUs (AMD EPYC).", "rev-vdW-DF2 relaxation of a slab in our DFT code (96 atoms): 58 s on 16 vCPUs (AMD EPYC).", "rev-vdW-DF2 single point on a slab in our DFT code, with a search for lower electronic states, 3 runs (96 to 112 atoms): 37 to 850 s each on 16 vCPUs (AMD EPYC).", "r²SCAN+rVV10 single point on a slab in our DFT code, with a search for lower electronic states, 2 runs (96 to 112 atoms): 276 to 462 s each on 16 vCPUs (AMD EPYC).", "optB88-vdW single point on a slab in our DFT code, with a search for lower electronic states, 2 runs (96 to 112 atoms): 70 to 139 s each on 16 vCPUs (AMD EPYC).", "RPBE single point on a slab in our DFT code, with a search for lower electronic states, 2 runs (96 to 112 atoms): 52 to 108 s each on 16 vCPUs (AMD EPYC).", "searches for saddles and their ends with a learned potential, and not DFT (112 atoms): 34 s on one shared H100.", "rev-vdW-DF2 force constants of an adsorbate by finite differences in our DFT code, 3 runs (112 atoms): 1,329 to 1,408 s each on 16 vCPUs (AMD EPYC)."]}